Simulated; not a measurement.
{"formula": "Bi2W2O9", "space_group": "Pbcn", "property": "elastic stiffness", "method": {"name": "r²SCAN, from the stresses under strains of about 1% with the atoms relaxed, at 0 K", "program": "dft", "known_error": "In our tests of r²SCAN on semiconductors and insulators without moments, the bulk modulus was typically 6% from the measured one (167 crystals), and the shear modulus 4%, mostly too high (57)."}, "notes": ["The constants are the independent ones, in Voigt's notation, with x along a and y in the plane of a and b.", "The first three moduli are a polycrystal's, as Hill's means of Reuss's and Voigt's bounds, and they give the sound speeds and the Debye temperature. The hydrostatic bulk modulus is a single crystal's, in the limit of zero pressure. The minimum conductivity is Cahill's estimate of what vibrations alone would carry in the same solid fully disordered, at high temperature, and isn't the crystal's.", "An elastically stable crystal can still have unstable vibrations.", "The values leave out spin–orbit coupling."], "values": {"bulk_modulus_GPa": 68.4, "shear_modulus_GPa": 52.3, "young_modulus_GPa": 125, "poisson_ratio": 0.2, "elastically_stable": true, "elastic_constants_GPa": {"C11": 140, "C12": 56.4, "C13": 26.0, "C22": 151, "C23": 18.4, "C33": 129, "C44": 42.5, "C55": 52.6, "C66": 64.4}, "density_g_per_cm3": 8.73, "hydrostatic_bulk_modulus_GPa": 67.6, "bulk_modulus_bounds_GPa": [67.6, 69.1], "shear_modulus_bounds_GPa": [51.4, 53.2], "universal_anisotropy_index": 0.2, "bulk_over_shear_modulus": 1.31, "young_moduli_along_x_y_z_GPa": [116, 128, 124], "linear_compressibilities_along_x_y_z_per_TPa": [4.27, 4.25, 6.26], "longitudinal_sound_speed_km_per_s": 3.98, "transverse_sound_speed_km_per_s": 2.45, "mean_sound_speed_km_per_s": 2.7, "debye_temperature_K": 337, "minimum_lattice_thermal_conductivity_W_per_m_K": 0.87}, "structure": {"cell": {"a": 23.837, "b": 5.437, "c": 5.458}, "sites": [["Bi", "8d", 0.1963, 0.2282, 0.134], ["W", "8d", 0.0764, 0.2543, 0.6666], ["O", "4c", 0, 0.6911, 0.25], ["O", "8d", 0.0655, 0.0423, 0.4256], ["O", "8d", 0.0879, 0.4695, 0.9937], ["O", "8d", 0.1514, 0.1809, 0.7269], ["O", "8d", 0.2498, 0.0121, 0.414]], "relaxed_in": "r²SCAN", "starting_structure": "a measured one from the Crystallography Open Database"}, "ground_state": {"method": "r²SCAN", "program": "dft", "energy_above_hull_meV_per_atom": 0, "magnetic_order": "none"}, "notes_on_the_results": {"notes": ["The remaining notes are on the crystal's structure and ground state.", "Without spin–orbit coupling, a wide gap in r²SCAN of an oxide of Bi is typically within about 10% of the measured edge of absorption."]}, "run_times": {"this_property": ["r²SCAN relaxation in a fixed cell for the elastic constants, 7 runs (52 atoms, 30 k-points): from 42 s (4 steps) to 1.9 min (8 steps) on 16 vCPUs (AMD EPYC), summing to 8.8 min."]}}